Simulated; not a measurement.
{"formula": "LuMn4Al8", "space_group": "I4/mmm", "property": "vacancy", "of": {"defect": "Lu vacancy", "charge": 0}, "method": {"name": "r²SCAN supercell, relaxed in a fixed cell", "program": "dft", "known_error": "In 25 pure metals the vacancy's energy was 0.3 eV from the measured one on average and up to 1.1 eV off; no alloy or metallic compound was checked, and of magnetic compounds only two oxides, whose O vacancies were 0.3 and 0.9 eV too high."}, "notes": ["It is in an antiferromagnetic supercell of 52 atoms that repeats every 10.1 Å.", "In the compound the chemical potential of Lu is at most its element's, and wherever it is lower, the vacancy costs less by as much.", "The remaining notes are on the crystal's structure and ground state.", "A non-collinear magnetic order, of which none was calculated, may be lower.", "r²SCAN can give a metal moments that are too large, or that the real one lacks, and can choose the wrong order."], "caution": "The crystal's structure or ground state is in some doubt; see the notes after the results.", "structure": {"cell": {"a": 8.835, "c": 5.066}, "sites": [["Lu", "2a", 0, 0, 0], ["Mn", "8f", 0.25, 0.25, 0.25], ["Al", "8i", 0.3405, 0, 0], ["Al", "8j", 0.2804, 0.5, 0]], "relaxed_in": "r²SCAN", "starting_structure": "a calculated one from the Materials Project"}, "values": {"formation_energy_with_its_atom_put_in_its_element_eV": 3.7, "the_same_with_no_atom_moved_eV": 4.04, "element_as": "hcp Lu (space group P6_3/mmc, ferromagnetic in r²SCAN, unlike the real metal; the moments lower that metal by about 25 meV per Lu atom)", "change_of_net_moment_muB": 0.0}, "ground_state": {"method": "r²SCAN", "program": "dft", "energy_above_hull_meV_per_atom": 0, "magnetic_order": "antiferromagnetic"}, "notes_on_the_results": {"notes": ["Relaxing moves the nearest atoms: 12 Al by up to 0.27 Å inwards; 8 Mn by 0.04 Å outwards.", "A learned potential (PET-OMat) gave DFT its first guess, and found no other low minimum by pushing the atoms around this vacancy.", "The remaining notes are on the crystal's structure and ground state.", "Against the structure on which the magnetic orders were first compared, the lowest one's relaxation strains the crystal by up to 2.5%."]}, "run_times": {"this_property": ["The learned potential PET-OMat, relaxations of a supercell with a vacancy (51 atoms, 1 defect position): 37 s on 16 vCPUs (AMD EPYC).", "r²SCAN relaxation in a fixed cell, 2 runs (3×3×3 k-mesh, spin-polarised): 41 s (52 atoms, 4 steps) and 45 s (51 atoms, 5 steps) on 16 vCPUs (AMD EPYC).", "r²SCAN single point, 3 runs (spin-polarised): from 28 s (51 atoms, 3×3×3 k-mesh) to 81 s (51 atoms, 192 k-points) on 16 vCPUs (AMD EPYC), summing to 2.4 min.", "r²SCAN single point (26 atoms, 54 k-points, spin-polarised): 25 s on 4 vCPUs (AMD EPYC).", "Together these used 72 vCPU-minutes.", "Its runs, timed or not, include those on the perfect crystal, but not any shared ones behind its element's energy."]}}